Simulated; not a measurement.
{"material": "amorphous SiO₂/largely crystalline HfO₂ with an oxide layer of 50% Tb and 50% Tm", "family": "dipole layers between amorphous silica and largely crystalline hafnia", "design": {"dopant": "Tb", "codopant": "Tm", "share": 50}, "added_cations_1e14_per_cm2": {"Tb": 3.63, "Tm": 3.63}, "method": "Learned potentials made this structure. NEP89 quenched the two films, and PET-MAD relaxed them, and then, with every mass set to 25 u, melted the middle of the stack at 5000 K, held it at 3200 K for 4.5 ps, cooled it to 1400 K in 9 ps and then to 100 K, and relaxed it. r²SCAN in our DFT code at 500 eV (PAW, Γ point, dipole correction) then relaxed it for up to 12 steps, towards 0.12 eV/Å. Atoms tagged 0 stayed where the potentials put them, and those tagged 2 moved as one body. The undoped stacks' and crystalline oxides' values were calculated beforehand in our DFT code, with the same PAW files. A threshold shift is the vacuum step of a blank, which is the same stack with a layer of HfO₂, less this stack's. The learned potential is poor for open 4f shells, so it melted Y in place of Tb, and only the DFT relaxation tells the two apart. There Tb is trivalent, with its 4f electrons held in the core, so their levels are left out of the gap. The learned potential is poor for open 4f shells, so it melted Lu in place of Tm, and only the DFT relaxation tells the two apart. There Tm is trivalent, with its 4f electrons held in the core, so their levels are left out of the gap.", "check_against_measurements": "This method missed its check: for six elements, differences between mean shifts were 0.32 V off, where 0.25 was allowed and predicting no change gives 0.44. That supports a large change's direction, and not its size. The other quantities are unchecked. No measured shift was compared for Tb. No measured shift was compared for Tm.", "limits": "There is no silicon channel, gate metal or fixed charge, and the layer was put at the interface by hand. The potentials have no explicit long-range electrostatics. PET-MAD's energies favour large dipoles more than r²SCAN's do, so it probably exaggerates differences between layers. The slab's free faces can set its gap. The melt's height is fixed by an assumed volume for each oxide, which the added thickness mostly repeats.", "note": "This is one small glass. Its step scatters from glass to glass by 0.6 to 1.2 V, depending on the layer, so only the mean of many is a prediction. A state's shares are as our DFT code divides it among the atoms, and another division would give other shares.", "caution": "Some of these results are doubtful; see the notes after them.", "zero_of_the_shifts": "The blank only adds HfO₂ to HfO₂, which should shift nothing, yet its vacuum step lies 0.26 ± 0.05 V from that of the stack with no layer, for an unknown cause. So the zero of these shifts is unsure by about that much, and those from the blank were mostly more negative than the measured ones.", "threshold_shift_of_all_cells_V": {"mean": -0.295, "standard_error": 0.077, "cells": 128, "mean_from_the_stack_with_no_layer": -0.03}, "r2SCAN": {"vacuum_step_hafnia_less_silica_eV": -0.767, "slab_gap_eV": 3.873, "highest_filled_state_shares": {"O": 0.95, "Si": 0.02, "Hf": 0.0, "Tb": 0.01, "Tm": 0.02}, "lowest_empty_state_shares": {"O": 0.43, "Si": 0.01, "Hf": 0.55, "Tb": 0.0, "Tm": 0.01}, "threshold_shift_V": -0.572, "largest_force_left_eV_per_angstrom": 0.068, "dopants": {"Tb": {"effective_coordination_number": 5.67, "oxygen_bond_angstrom": 2.318, "share_of_its_oxygens_on_Si": 0.65, "share_of_its_oxygens_on_Hf": 0.43}, "Tm": {"effective_coordination_number": 4.81, "oxygen_bond_angstrom": 2.196, "share_of_its_oxygens_on_Si": 0.7, "share_of_its_oxygens_on_Hf": 0.35}}, "Si_O_Si_bridges": 39, "oxygens_on_one_Si": 19, "O_O_bonds": 0}, "structure_from_the_learned_potentials": {"cell_angstrom": [10.5, 10.5, 29.0], "elements": "O Si O O O O Si O O O Si O O O Si O O Si O Si O Si O O O Si O Si Si O Si Si O O O O Si O O O O O Si O O O O O Si Si Si Si O O O O O O O O Si O O Si Si Si O O Si O Si O Hf O O O Hf Hf Hf O O O Hf Hf O O O Hf Hf O O Hf O O O O Hf O O Hf Hf Hf O O O O O O Hf O Hf O O O O O Hf O Hf Hf O Hf O Hf O O O O O O Hf O Hf O O O O O Hf Hf O O O O O O O O Tb O O Tb O Tb O Tb O O Tm Tm O Tm O Tm", "tags": "10101111011001011011101010001011110111000010000100101010010000010110110022222221112212211212111112211222112221112121212121212121221122121211121111111111111111111111", "positions_angstrom": [[6.392, 9.294, 16.43], [9.276, 6.598, 8.782], [1.603, 9.999, 10.418], [2.996, 5.014, 5.065], [7.254, 0.834, 14.177], [9.262, 6.203, 12.841], [7.961, 2.304, 14.134], [2.171, 2.214, 13.056], [1.563, 6.036, 6.796], [8.788, 6.513, 10.32], [9.843, 1.369, 11.82], [9.256, 2.443, 7.35], [2.486, 1.594, 8.789], [0.192, 0.091, 12.467], [8.118, 1.306, 7.238], [6.813, 6.149, 12.438], [4.626, 8.643, 11.933], [5.619, 5.34, 8.336], [0.124, 2.48, 10.961], [2.851, 0.385, 9.838], [9.378, 7.465, 18.732], [3.418, 9.474, 7.319], [2.423, 2.145, 16.17], [8.483, 7.932, 8.264], [6.658, 1.896, 11.273], [4.455, 5.193, 5.768], [5.246, 6.572, 5.406], [1.819, 4.564, 6.132], [2.368, 7.618, 16.652], [4.248, 5.209, 7.426], [3.16, 2.613, 11.85], [0.891, 3.724, 10.278], [3.999, 7.71, 14.363], [7.134, 3.655, 13.833], [0.328, 7.123, 8.728], [0.274, 7.904, 11.473], [1.008, 9.323, 11.768], [2.432, 3.567, 10.71], [0.644, 3.569, 8.637], [4.739, 2.2, 7.482], [10.146, 8.079, 6.354], [4.772, 8.794, 6.743], [10.019, 6.439, 11.466], [6.522, 4.073, 7.817], [7.016, 1.912, 6.204], [3.622, 9.763, 8.922], [6.17, 6.789, 7.864], [3.594, 1.16, 11.063], [5.922, 2.996, 6.726], [5.887, 7.631, 6.49], [7.33, 0.838, 10.228], [8.675, 8.676, 6.838], [9.202, 2.158, 13.071], [8.685, 10.321, 6.887], [8.878, 0.654, 10.745], [0.257, 4.085, 6.029], [2.465, 3.141, 6.654], [10.066, 6.35, 16.374], [2.119, 8.528, 7.172], [7.323, 1.287, 8.653], [10.026, 3.853, 7.483], [3.101, 0.407, 6.586], [5.366, 3.873, 5.466], [7.974, 7.128, 13.516], [0.922, 7.451, 7.235], [10.138, 7.841, 15.708], [7.331, 6.516, 14.934], [9.201, 5.213, 7.883], [3.733, 8.843, 13.275], [5.661, 5.424, 9.948], [3.167, 1.871, 7.334], [7.318, 8.254, 6.0], [9.617, 2.261, 22.405], [8.262, 9.265, 23.866], [3.011, 5.761, 23.876], [8.262, 5.76, 23.867], [9.63, 5.76, 22.399], [6.96, 4.008, 23.505], [9.629, 9.262, 22.397], [1.602, 5.714, 19.82], [4.138, 10.336, 13.836], [6.183, 7.407, 18.324], [1.715, 7.511, 23.506], [6.967, 7.512, 23.497], [1.36, 4.005, 17.844], [8.203, 0.525, 21.915], [5.812, 2.263, 23.934], [0.823, 1.831, 17.393], [7.78, 7.57, 19.851], [2.953, 4.003, 21.925], [9.505, 0.61, 18.249], [1.707, 0.513, 23.513], [9.509, 5.486, 20.265], [6.864, 9.399, 19.757], [6.933, 5.683, 20.021], [7.275, 8.514, 12.856], [5.515, 9.465, 18.204], [0.559, 2.261, 23.935], [5.482, 4.009, 22.121], [5.454, 2.227, 18.816], [2.514, 3.861, 19.77], [4.377, 5.761, 22.403], [0.234, 4.009, 22.122], [5.822, 5.766, 23.925], [4.029, 3.864, 18.361], [9.332, 2.325, 20.286], [2.966, 7.513, 21.921], [5.481, 0.515, 22.121], [4.365, 2.262, 22.412], [9.08, 4.38, 17.961], [2.753, 0.392, 19.75], [1.599, 2.104, 19.557], [5.823, 9.26, 23.927], [1.451, 7.613, 18.086], [5.492, 7.513, 22.109], [0.085, 1.002, 15.759], [6.96, 0.514, 23.504], [6.799, 2.253, 20.235], [4.377, 9.263, 22.405], [0.02, 9.282, 18.625], [3.003, 2.264, 23.894], [2.68, 7.538, 19.872], [8.204, 4.002, 21.917], [8.172, 3.965, 19.784], [0.57, 5.765, 23.93], [9.631, 9.008, 16.748], [3.011, 9.264, 23.877], [2.601, 6.088, 16.289], [0.233, 0.516, 22.122], [2.952, 0.525, 21.926], [5.468, 5.541, 18.62], [5.382, 5.386, 16.55], [1.709, 4.008, 23.512], [8.254, 2.263, 23.884], [4.094, 9.108, 20.084], [0.244, 7.512, 22.112], [4.132, 5.948, 20.117], [8.217, 7.513, 21.912], [8.134, 0.673, 19.802], [0.015, 5.73, 18.361], [1.588, 0.065, 18.026], [0.569, 9.258, 23.928], [4.044, 2.25, 20.324], [9.325, 9.431, 20.289], [8.352, 2.534, 15.715], [1.522, 9.2, 20.141], [2.122, 9.067, 12.925], [4.252, 0.599, 18.349], [1.899, 0.718, 14.475], [4.431, 3.404, 12.387], [6.627, 3.842, 18.213], [6.314, 7.608, 10.96], [6.813, 0.818, 18.071], [7.661, 4.618, 16.088], [9.254, 8.081, 14.392], [8.275, 0.216, 16.228], [0.378, 5.168, 10.906], [1.295, 8.303, 15.605], [6.258, 4.112, 11.873], [5.528, 7.418, 15.736], [3.781, 8.261, 17.228], [6.034, 10.426, 12.638], [6.612, 9.913, 10.524], [3.129, 4.149, 16.437]]}, "structure_after_r2SCAN": {"cell_angstrom": [10.5, 10.5, 29.0], "elements": "O Si O O O O Si O O O Si O O O Si O O Si O Si O Si O O O Si O Si Si O Si Si O O O O Si O O O O O Si O O O O O Si Si Si Si O O O O O O O O Si O O Si Si Si O O Si O Si O Hf O O O Hf Hf Hf O O O Hf Hf O O O Hf Hf O O Hf O O O O Hf O O Hf Hf Hf O O O O O O Hf O Hf O O O O O Hf O Hf Hf O Hf O Hf O O O O O O Hf O Hf O O O O O Hf Hf O O O O O O O O Tb O O Tb O Tb O Tb O O Tm Tm O Tm O Tm", "tags": "10101111011001011011101010001011110111000010000100101010010000010110110022222221112212211212111112211222112221112121212121212121221122121211121111111111111111111111", "positions_angstrom": [[6.192, 8.908, 16.093], [9.276, 6.598, 8.782], [1.483, 9.918, 10.26], [2.996, 5.014, 5.065], [7.145, 0.609, 13.938], [9.158, 5.994, 12.768], [7.874, 2.06, 13.982], [2.069, 2.097, 13.092], [1.563, 6.036, 6.796], [8.712, 6.414, 10.271], [9.792, 1.241, 11.716], [9.256, 2.443, 7.35], [2.486, 1.594, 8.789], [0.145, -0.036, 12.349], [8.118, 1.306, 7.238], [6.749, 5.978, 12.282], [4.485, 8.483, 11.686], [5.619, 5.34, 8.336], [0.072, 2.357, 10.861], [2.771, 0.335, 9.805], [9.181, 7.045, 18.425], [3.418, 9.474, 7.319], [2.252, 1.723, 16.004], [8.483, 7.932, 8.264], [6.574, 1.768, 11.204], [4.455, 5.193, 5.768], [5.246, 6.572, 5.406], [1.819, 4.564, 6.132], [2.161, 7.217, 16.344], [4.248, 5.209, 7.426], [3.06, 2.489, 11.897], [0.855, 3.639, 10.271], [3.812, 7.322, 14.012], [7.055, 3.427, 13.703], [0.328, 7.123, 8.728], [0.108, 7.803, 11.367], [0.898, 9.193, 11.596], [2.376, 3.471, 10.76], [0.644, 3.569, 8.637], [4.739, 2.2, 7.482], [10.146, 8.079, 6.354], [4.772, 8.794, 6.743], [9.923, 6.308, 11.427], [6.522, 4.073, 7.817], [7.016, 1.912, 6.204], [3.622, 9.763, 8.922], [6.17, 6.789, 7.864], [3.469, 1.034, 11.102], [5.922, 2.996, 6.726], [5.887, 7.631, 6.49], [7.274, 0.726, 10.173], [8.675, 8.676, 6.838], [9.142, 2.012, 12.958], [8.685, 10.321, 6.887], [8.819, 0.511, 10.667], [0.257, 4.085, 6.029], [2.465, 3.141, 6.654], [9.837, 5.977, 16.043], [2.119, 8.528, 7.172], [7.323, 1.287, 8.653], [10.026, 3.853, 7.483], [3.101, 0.407, 6.586], [5.366, 3.873, 5.466], [7.812, 6.933, 13.36], [0.922, 7.451, 7.235], [9.96, 7.491, 15.435], [7.192, 6.279, 14.754], [9.201, 5.213, 7.883], [3.609, 8.562, 13.047], [5.573, 5.359, 9.928], [3.167, 1.871, 7.334], [7.318, 8.254, 6.0], [9.397, 1.831, 22.056], [8.042, 8.835, 23.516], [2.792, 5.331, 23.526], [8.042, 5.331, 23.518], [9.41, 5.33, 22.049], [6.741, 3.578, 23.155], [9.41, 8.832, 22.048], [1.404, 5.321, 19.494], [4.028, 9.994, 13.734], [5.976, 6.982, 17.948], [1.495, 7.081, 23.156], [6.747, 7.082, 23.148], [1.182, 3.622, 17.525], [7.984, 0.095, 21.566], [5.592, 1.833, 23.584], [0.591, 1.47, 17.149], [7.569, 7.15, 19.505], [2.734, 3.574, 21.575], [9.316, 0.213, 17.952], [1.488, 0.083, 23.163], [9.31, 5.066, 19.936], [6.664, 8.978, 19.404], [6.729, 5.266, 19.671], [7.086, 8.333, 12.716], [5.329, 9.073, 17.859], [0.34, 1.831, 23.586], [5.263, 3.579, 21.771], [5.261, 1.821, 18.464], [2.331, 3.471, 19.412], [4.158, 5.332, 22.054], [0.014, 3.579, 21.773], [5.602, 5.336, 23.576], [3.843, 3.454, 18.001], [9.124, 1.905, 19.942], [2.746, 7.083, 21.572], [5.262, 0.085, 21.772], [4.146, 1.833, 22.063], [8.941, 3.958, 17.662], [2.563, -0.01, 19.407], [1.402, 1.71, 19.244], [5.603, 8.83, 23.578], [1.242, 7.215, 17.762], [5.273, 7.083, 21.76], [-0.094, 0.62, 15.493], [6.741, 0.084, 23.155], [6.586, 1.837, 19.894], [4.157, 8.833, 22.056], [-0.165, 8.888, 18.345], [2.784, 1.834, 23.544], [2.494, 7.137, 19.534], [7.985, 3.572, 21.567], [7.979, 3.547, 19.448], [0.351, 5.335, 23.58], [9.486, 8.621, 16.509], [2.791, 8.834, 23.528], [2.401, 5.69, 15.985], [0.014, 0.086, 21.772], [2.733, 0.095, 21.577], [5.268, 5.119, 18.279], [5.17, 4.958, 16.205], [1.489, 3.578, 23.162], [8.034, 1.833, 23.535], [3.901, 8.691, 19.747], [0.024, 7.082, 21.763], [3.921, 5.498, 19.77], [7.997, 7.084, 21.562], [7.917, 0.254, 19.462], [-0.161, 5.331, 18.055], [1.383, -0.33, 17.73], [0.35, 8.829, 23.579], [3.844, 1.838, 19.968], [9.101, 9.009, 19.963], [8.235, 2.208, 15.559], [1.335, 8.775, 19.836], [2.02, 8.87, 12.707], [4.062, 0.186, 18.016], [1.748, 0.368, 14.313], [4.356, 3.239, 12.435], [6.452, 3.44, 17.877], [6.233, 7.49, 10.797], [6.62, 0.407, 17.735], [7.555, 4.337, 15.854], [9.047, 7.915, 14.179], [8.116, -0.196, 15.921], [0.327, 5.074, 10.876], [1.109, 7.905, 15.282], [6.162, 3.951, 11.78], [5.301, 7.018, 15.452], [3.571, 7.863, 16.907], [5.846, 10.253, 12.479], [6.538, 9.804, 10.386], [2.974, 3.743, 16.046]]}, "notes_on_the_results": {"known_limit": "Where our DFT code holds a lanthanide's 4f shell in the core, it uses pslibrary's PAW files with an added f projector. That projector was set by agreement with VASP, so a repeat in VASP isn't wholly independent. "}, "run_times": ["melt and quench of 2 cells with the learned potential PET-MAD, 64 runs (164 atoms): 1,967 to 5,433 s each on 4 vCPUs (AMD EPYC, Intel Xeon).", "r²SCAN relaxation in our DFT code, 128 runs (164 atoms): 155 to 978 s each on 16 vCPUs (AMD EPYC, Intel Xeon).", "HSE06 single point in our DFT code, 4 runs (164 atoms): 608 to 1,750 s each on 16 vCPUs (AMD EPYC, Intel Xeon)."]}